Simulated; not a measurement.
{"formula": "RbKPu2Cl8", "space_group": "P2/m", "property": "relaxed structure and formation energy", "method": {"name": "r²SCAN+rVV10", "program": "dft", "known_error": "On compounds of Pa to Cm in our tests, with or without rVV10, it missed over 50 measured formation enthalpies by 0.07 to 0.08 eV per atom and 147 volumes by 2.2% on average."}, "notes": ["The values with spin–orbit coupling rest on a further run, with no atom moved and the spins started along c. All the others leave it out. With Pa to Cm we haven't tested the coupling's effect on the formation energy against measurement, and it can differ much between functionals and between programs.", "The hull is built from a list of measured and predicted phases of these elements, in the same method. Most of those were relaxed by a learned potential and then loosely by DFT, which in a few left the potential's cell as it was.", "In our tests the cohesive energies of Th to Cm missed by up to 1 eV per atom.", "The density takes Pu's mass number as 244.", "A label such as Cl1 counts that element's sites, in the structure's order.", "The formation energy is relative to bcc Rb, bcc K, distorted δ-Pu (not its usual form, antiferromagnetic in r²SCAN+rVV10, unlike the real metal) and Cl₂ molecules.", "Our list of phases has no other structure of this formula, so none was compared.", "A partly filled 5f shell has several states in r²SCAN, and a calculation can end in one that is up to 0.1 eV per atom above the lowest, with another gap and another ranking of the magnetic orders.", "The moments on plutonium are the spins alone, without the orbital moment, which opposes the spin and is usually as large or larger. The real moments on plutonium, and their order, may be quite different, or they may vanish. With five 5f electrons plutonium's real moment is about 1 μB at most, and with six it is zero, so a larger spin here doesn't mean a larger real moment.", "Plutonium has no stable isotope, so this crystal is radioactive.", "With spin–orbit coupling a gap in r²SCAN+rVV10 is usually too narrow, so it needn't be nearer the real one than the gap without.", "r²SCAN+rVV10 can choose the wrong magnetic order, or give one to a crystal that really has none."], "values": {"formation_energy_eV_per_atom": -2.379, "energy_above_hull_meV_per_atom": 102, "cohesive_energy_eV_per_atom": 4.02, "band_gap_eV": 1.1, "gap_is_direct": true, "least_direct_gap_eV": 1.1, "density_g_per_cm3": 3.76, "volume_Å3_per_atom": 33.01, "magnetic_order": "antiferromagnetic", "kind_of_order_is_decided_in_this_method": true, "net_moment_μB_per_formula_unit": 0.0, "formation_energy_with_spin_orbit_eV_per_atom": -2.359, "band_gap_with_spin_orbit_eV": 0.91, "dimensions_of_bonding": 3, "is_polar": false, "nearest_neighbours_Å": {"Pu–Cl": 2.65, "K–Cl": 3.06, "Rb–Cl": 3.17}, "neighbours": {"Rb": "6 Cl (4 at 3.17 and 2 at 3.25 Å) [RbCl₆ octahedron, angles 81 to 99°]", "K": "6 Cl (4 at 3.06 and 2 at 3.19 Å) [KCl₆ octahedron, angles 81 to 99°]", "Pu": "6 Cl (2 at 2.65 and 4 at 2.78 Å) [PuCl₆ octahedron, angles 77 to 102°]", "Cl1": "2 Pu at 2.78 Å (103° apart) and 1 Rb at 3.25 Å", "Cl2": "2 Pu at 2.78 Å (101° apart) and 1 K at 3.19 Å", "Cl3": "1 Pu at 2.65 Å, 1 K at 3.06 Å and 1 Rb at 3.17 Å"}, "lowest_mixture_of_other_formulas": [{"formula": "PuCl3", "space_group": "P6_3/m", "share_of_atoms": 0.333, "formation_energy_eV_per_atom": -2.514, "structure_is_from": "the Materials Project"}, {"formula": "K2PuCl5", "space_group": "Pnma", "share_of_atoms": 0.333, "formation_energy_eV_per_atom": -2.459, "structure_is_from": "the Materials Project"}, {"formula": "Rb2PuCl5", "space_group": "Pnma", "share_of_atoms": 0.333, "formation_energy_eV_per_atom": -2.468, "structure_is_from": "the Materials Project"}], "energy_above_that_mixture_meV_per_atom": 102}, "structure": {"cell": {"a": 6.111, "b": 8.634, "c": 7.506, "beta": 89.92}, "sites": [["Rb", "1a", 0, 0, 0], ["K", "1b", 0, 0.5, 0], ["Pu", "2l", 0.5, 0.2521, 0.5], ["Cl", "2m", 0.2595, 0, 0.6216], ["Cl", "2n", 0.2574, 0.5, 0.6296], ["Cl", "4o", 0.2743, 0.2586, 0.1983]], "relaxed_in": "r²SCAN+rVV10", "before_relaxation": {"source": "a calculated one from the Alexandria database", "space_group": "P2/m", "cell": {"a": 6.854, "b": 8.642, "c": 7.306, "beta": 92.18}, "sites": [["Rb", "1a", 0, 0, 0], ["K", "1b", 0, 0.5, 0], ["Pu", "2l", 0.5, 0.2519, 0.5], ["Cl", "2m", 0.2941, 0, 0.6335], ["Cl", "2n", 0.2924, 0.5, 0.6389], ["Cl", "4o", 0.2672, 0.2581, 0.201]]}}, "notes_on_the_results": {"notes": ["DFT reaches this structure both by itself and after a learned potential has taken the relaxation's first steps. No distortion of lower symmetry was looked for, except any that an order of spins or orbitals brings, so the crystal may be unstable against one.", "Through its 6 Cl, Pu shares edges with 2 Pu. That count leaves out Rb and K.", "The band gap is direct, at Γ. The valence bands are as high at the zone-boundary point k = (0, 0.5, 0), to within 0.01 eV. The conduction bands are as low at the zone-boundary point k = (0.5, 0, 0), to within 0.01 eV. r²SCAN puts the filled 5f levels of plutonium too high and the empty ones too low, so the real gap may be much wider than r²SCAN's, as it was by 1.5 to 2 eV in our tests of three dioxides. Here k is in the reciprocal axes of the conventional cell."]}, "run_times": {"relaxation_and_ground_state": ["The learned potential PET-OMat, first guess at the structure, which DFT may not use (12 atoms): 7 s on 4 vCPUs (Intel Xeon).", "r²SCAN+rVV10 single point, 6 runs (12 atoms, spin-polarised): from 65 s (36 k-points, light settings) to 2.3 min (32 k-points, light settings) on 4 vCPUs (Intel Xeon), summing to 11 min.", "r²SCAN+rVV10 single point, 28 runs (spin-polarised): from 20 s (24 atoms, 16 k-points, light settings) to 4.0 min (24 atoms, 60 k-points) on 16 vCPUs, summing to 28 min.", "r²SCAN+rVV10 relaxation, 7 runs (12 atoms, spin-polarised): from 87 s (48 k-points, 2 steps) to 8.9 min (48 k-points, 26 steps) on 16 vCPUs (Intel Xeon), summing to 29 min.", "r²SCAN+rVV10 single point with band energies, 3 runs (12 atoms, spin-polarised): from 74 s (16 k-points, bands at 13 k-points) to 2.2 min (120 k-points, bands at 49 k-points) on 16 vCPUs (Intel Xeon), summing to 5.6 min.", "r²SCAN+rVV10+SOC single point with band energies, 2 runs (12 atoms, 16 k-points): 3.5 min (bands at 13 k-points) and 11 min (with a search for the band edges over many further k-points) on 16 vCPUs (Intel Xeon).", "Together these used 21 vCPU-hours."]}}